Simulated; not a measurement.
{"fragment": "cyclo[C(CH2CH3)(SiCl3)CHCHCHCH]", "formula": "SiC7H9Cl3", "face": "NiSi₂(111)", "about": "Part of a network of reactions for the thermal atomic layer deposition of NiSi2 on itself. The slab was cut from the crystal at rev-vdW-DF2's lattice (a = 5.437 Å), and is 10.9 Å thick, with its lowest 50% of atoms held and Si outermost. In rev-vdW-DF2 it had the lowest surface energy of 18 endings of 9 low-index faces that aren't polar, each in its smallest cell, at chemical potentials midway between those of the film's equilibria with its two neighbouring solids. In rev-vdW-DF2's tests of this slab with Cl, CO and an adatom, a finer k-mesh than the energies' moved an energy of adsorption by up to 0.02 eV (2.5%), a wider cell (where the site was the same) by 0.009 eV (1.1%), and more held layers by 0.01 eV (1.2%), where the percentages are of those energies' mean size.", "method": "Plane-wave PAW DFT. rev-vdW-DF2 made the structures and vibrations, from starts that learned potentials proposed, and r²SCAN+rVV10, optB88-vdW and RPBE are single points on those structures. optB88-vdW is close kin to rev-vdW-DF2, so their agreement shows little, and RPBE has no dispersion, so it binds large fragments too weakly. A star marks what is adsorbed. Each fragment is alone in its cell on a clean face, where a film that grows is crowded and rough. Energies are electronic, with no zero-point energy unless they say so. The slab is Ni48Si96, with its lowest 72 atoms held, in a cell of 1.54 nm² by 30 Å, with a dipole correction. Its k-mesh is 2×2 shifted for structures and 2×2 shifted for energies, which are extrapolated from a Gaussian smearing of 0.2 eV. Each energy had a search for lower electronic states. rev-vdW-DF2's also tested for a magnet, and the other methods have spin only where it found one. Free molecules and solids were relaxed in rev-vdW-DF2 too, in cells and meshes of their own, and each method has one cutoff for them and the slab. Atoms count as bonded within 1.22 times the sum of their covalent radii plus 0.1 Å, and hollows of different stacking aren't told apart. Wavenumbers are with the slab held still, so by the reduced mass the stretch of a bond to one of its atoms is too low, by up to about half where that atom is much the lighter.", "search": "The learned potential PET-MAD relaxed 112 starts, which were made by bringing the free molecule down onto the face, so a form that lies behind a barrier isn't among them. It then tried 96 changes to the lowest. Another learned potential relaxed 144 more starts. DFT relaxed 3 of the proposed structures.", "known_errors": ["Against 9 binding energies of H, O and small molecules on Ru, Rh and Ir, derived from measurements, the mean absolute error was 0.33 eV (29% of the mean size) in rev-vdW-DF2, 0.49 (43%) in r²SCAN+rVV10, 0.33 (29%) in optB88-vdW and 0.29 (25%) in RPBE. In rev-vdW-DF2, all of them were too strong. RPBE's error is mostly that of NH₃ and two alkanes, which it binds too weakly or not at all. In rev-vdW-DF2, 7 differences between them of over 0.2 eV (0.61 on average) were 25% off, and 100% had the right sign. So rev-vdW-DF2 missed our pass mark (0.2 eV and 25%, with differences under 50% off and 85% right in sign). Trends between faces are barely tested. No measured case had a halogen, a precursor or a large ligand, or was on Mo or a compound.", "A random 75 early fragments were searched again, about three times as hard and from another seed. In rev-vdW-DF2 that found a state over 0.1 eV lower (3% of a mean formation energy) in 6 of them, by at most 0.8 eV. The larger ones among them had had about 50 to 65 starts on PET-MAD, where later ones have 112."], "adsorption_energy_eV": {"reaction": "cyclo[C(CH2CH3)(SiCl3)CHCHCHCH](g) → cyclo[C(CH2CH3)(SiCl3)CHCHCHCH]*", "rev-vdW-DF2": -0.94, "r²SCAN+rVV10": -1.07, "optB88-vdW": -1.06, "RPBE": 0.4, "range": "1.47 eV, 169% of their mean size (0.13 eV without RPBE)", "signs": "differ, but only by RPBE's"}, "formation_energy_eV": {"reaction": "7 CH4(g) + SiH4(g) + 3 HCl(g) → cyclo[C(CH2CH3)(SiCl3)CHCHCHCH]* + 13 H2(g)", "rev-vdW-DF2": 3.7, "r²SCAN+rVV10": 4.4, "optB88-vdW": 3.45, "RPBE": 6.6, "range": "3.15 eV, 69% of their mean size (0.95 eV without RPBE)", "signs": "agree"}, "desorption": {"about": "Whole, by detailed balance with an ideal gas, assuming that every collision sticks with no barrier, on 15 sites a nm². It may react sooner. The adsorbate's atoms vibrate harmonically on a rigid slab, with imaginary modes and those under 50 cm⁻¹ raised to that, which understates the entropy of what is loosely bound.", "°C": [200, 300, 400], "rev-vdW-DF2_zero_point_change_on_adsorbing_eV": 0.01, "free_energy_of_adsorption_at_10_Pa_eV": {"rev-vdW-DF2": [0.56, 0.87, 1.17], "r²SCAN+rVV10": [0.43, 0.74, 1.05], "optB88-vdW": [0.44, 0.75, 1.05]}, "log10_rate_constant_per_s": {"rev-vdW-DF2": [9.7, 11.3, 12.4], "r²SCAN+rVV10": [8.4, 10.2, 11.5], "optB88-vdW": [8.4, 10.3, 11.5], "range": [1.3, 1.1, 0.9]}, "unbound_at_this_structure_or_too_weakly_bound_for_a_rate_in": ["RPBE"]}, "in_rev-vdW-DF2": {"bonded": "C to 1 Si (×2)", "bonds_to_the_slab_Å": {"C17–Si(s)": [1.98], "C19–Si(s)": [2.01]}, "own_bonds_Å": {"C1–C5": 1.53, "C5–C8": 1.54, "C8–Si9": 1.9, "Si9–Cl10": 2.06, "Si9–Cl11": 2.06, "Si9–Cl12": 2.06, "C8–C13": 1.51, "C13–C15": 1.34, "C15–C17": 1.49, "C8–C19": 1.58, "C17–C19": 1.58}, "bader_charge_e": -1.1, "bader_charges_e": {"C1": 0.02, "C5": 0.03, "C8": -0.62, "Si9": 2.75, "Cl10": -0.73, "Cl11": -0.73, "Cl12": -0.73, "C13": -0.06, "C15": -0.04, "C17": -0.55, "C19": -0.55}, "work_function_eV": {"clean": 4.74, "with_it": 4.78}, "largest_move_of_a_slab_atom_Å": 0.27, "wavenumbers_cm-1": "16 23 28 49 70 94 98 121 138 162 179 190 209 226 234 280 318 348 399 434 511 550 565 586 626 725 743 754 785 834 859 923 941 975 1002 1033 1066 1080 1103 1117 1135 1187 1225 1273 1307 1331 1369 1406 1444 1447 1592 2867 2891 2931 2946 2952 3001 3024 3079 3109", "poses_and_their_eV_above_it_on_the_structures_mesh": [["C to 1 Si (×2)", 0.0], ["C to 1 Si (×2)", 0.05], ["C to 1 Si (×2)", 0.1]], "structure_Å": "C1 0.00 0.00 3.76; H2 0.35 0.95 3.33; H3 0.60 -0.19 4.66; H4 -1.04 0.15 4.07; C5 0.14 -1.11 2.72; H6 -0.40 -0.79 1.80; H7 1.20 -1.21 2.43; C8 -0.43 -2.50 3.06; Si9 0.50 -3.29 4.53; Cl10 0.02 -5.28 4.72; Cl11 0.09 -2.42 6.35; Cl12 2.53 -3.16 4.16; C13 -1.90 -2.49 3.38; H14 -2.34 -1.80 4.10; C15 -2.58 -3.44 2.73; H16 -3.65 -3.63 2.84; C17 -1.72 -4.26 1.82; H18 -1.62 -5.30 2.21; C19 -0.31 -3.54 1.88; H20 0.46 -4.31 2.10; Si(s) -2.55 -4.57 0.06; Si(s) 0.40 -2.85 0.14"}, "run_times": ["a search for a fragment's poses with the learned potential PET-MAD (164 atoms): 2,012 s on 16 vCPUs (Intel Xeon).", "relaxations with a learned potential, and not DFT (164 atoms): 27 s on one shared H100.", "rev-vdW-DF2 relaxation of a slab, 4 runs (144 to 164 atoms): 56 to 708 s each on 16 vCPUs (AMD EPYC, Intel Xeon).", "rev-vdW-DF2 single point on a slab, with a search for lower electronic states, 3 runs (144 to 164 atoms): 43 to 530 s each on 16 vCPUs (AMD EPYC).", "r²SCAN+rVV10 single point on a slab, with a search for lower electronic states, 2 runs (144 to 164 atoms): 229 to 292 s each on 16 vCPUs (AMD EPYC).", "optB88-vdW single point on a slab, with a search for lower electronic states, 2 runs (144 to 164 atoms): 49 to 74 s each on 16 vCPUs (AMD EPYC).", "RPBE single point on a slab, with a search for lower electronic states, 2 runs (144 to 164 atoms): 35 to 233 s each on 16 vCPUs (AMD EPYC, Intel Xeon).", "rev-vdW-DF2 force constants of an adsorbate by finite differences in the DFT code, 4 runs (164 atoms): 901 to 2,980 s each on 16 vCPUs (AMD EPYC, Intel Xeon)."]}